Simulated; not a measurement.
{"formula": "Hf6PtZn5", "space_group": "Immm", "property": "plasma frequency and Fermi velocity", "method": {"name": "r²SCAN", "program": "The DFT code and BoltzTraP2 26.3.1", "known_error": "In our tests on 28 metals, its plasma frequencies missed the measured ones by 13% in the median and were mostly too high, most of all in the magnets Fe and FeSn, at 1.7 and 2.6 times the measured."}, "notes": ["BoltzTraP2 interpolated the bands from 438 irreducible k-points. The sums over the Fermi surface are at 300 K, without spin–orbit coupling. The plasma frequency is Drude's, unscreened. All electrons are taken to have one mean free path λ, which isn't calculated. Correlations that make electrons heavier are left out."], "structure": {"cell": {"a": 4.677, "b": 6.466, "c": 14.103}, "sites": [["Hf", "4g", 0, 0.2512, 0], ["Hf", "8l", 0, 0.2495, 0.3332], ["Pt", "2b", 0, 0.5, 0.5], ["Zn", "2c", 0.5, 0.5, 0], ["Zn", "4i", 0, 0, 0.1698], ["Zn", "4j", 0.5, 0, 0.3326]], "relaxed_in": "r²SCAN", "starting_structure": "a calculated one from the Alexandria database"}, "values": {"plasma_frequency_eV": 2.54, "rms_fermi_velocity_1e5_m_per_s": 2.52, "resistivity_times_mean_free_path_1e-16_ohm_m2": 20.7, "lowest_plasma_frequency_eV": 2.21, "highest_plasma_frequency_eV": 2.83, "resistivity_times_mean_free_path_along_best_axis_1e-16_ohm_m2": 17.9, "resistivity_times_mean_free_path_along_worst_axis_1e-16_ohm_m2": 27.1}, "ground_state": {"method": "r²SCAN", "program": "dft", "energy_above_hull_meV_per_atom": 71, "magnetic_order": "none"}, "notes_on_the_results": {"notes": ["The plasma frequency is 2.83 eV along b, 2.56 along a and 2.21 along c, with a root mean square of 2.54. On their own k-mesh, these sums have 0.70 states per eV and atom at the Fermi level.", "The resistivity times λ is 17.9 × 10⁻¹⁶ Ω m² along b, 19.2 along a and 27.1 along c, with a harmonic mean of 20.7."]}, "run_times": {"this_property": ["r²SCAN single point with band energies, 5 runs (12 atoms, 192 k-points): from 21 s (bands at 66 k-points) to 57 s (bands at 320 k-points) on 16 vCPUs (Intel Xeon), summing to 3.1 min.", "BoltzTraP2, band interpolation and Boltzmann transport, 3 runs (12 atoms, 7 bands): from 2 s (66 irreducible k-points) to 3 s (438 irreducible k-points) on 4 vCPUs (AMD EPYC), summing to 8 s.", "Together these used 51 vCPU-minutes."]}}